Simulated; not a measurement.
{"step": "CH3CH* → CH2CH* + H*", "face": "Ir(211)", "about": "Part of a network of reactions for the thermal atomic layer deposition of Ir on itself. The slab was cut from the crystal at rev-vdW-DF2's lattice (a = 3.859 Å), and is 8.5 Å thick, with its lowest 50% of atoms held. It has (111) terraces three atoms wide, between (100) steps. In rev-vdW-DF2's tests of this slab with Cl, CO and an adatom, a finer k-mesh than the energies' moved an energy of adsorption by up to 0.008 eV (0.4%), a wider cell (where the site was the same) by 0.009 eV (0.5%), and more held layers by 0.02 eV (1.2%), where the percentages are of those energies' mean size.", "method": "Plane-wave PAW DFT in our DFT code. rev-vdW-DF2 made the structures and vibrations, from starts that learned potentials proposed, and r²SCAN+rVV10, optB88-vdW and RPBE are single points on those structures. optB88-vdW is close kin to rev-vdW-DF2, so their agreement shows little, and RPBE has no dispersion, so it binds large fragments too weakly. A star marks what is adsorbed. Each fragment is alone in its cell on a clean face, where a film that grows is crowded and rough. Energies are electronic, with no zero-point energy unless they say so. The slab is Ir72, with its lowest 36 atoms held, in a cell of 1.09 nm² by 25 Å, with a dipole correction. Its k-mesh is 2×2 shifted for structures and 3×3 shifted for energies, which are extrapolated from a Gaussian smearing of 0.2 eV. Each energy had a search for lower electronic states. rev-vdW-DF2's also tested for a magnet, and the other methods have spin only where it found one. Wavenumbers are with the slab held still, so by the reduced mass the stretch of a bond to one of its atoms is too low, by up to about half where that atom is much the lighter. Reactants and products are each at their lowest found, and apart, from runs that aren't among those timed here. Atoms count as bonded within 1.22 times the sum of their covalent radii plus 0.1 Å, and hollows of different stacking aren't told apart.", "search": "The learned potential PET-MAD began 18 scans and 40 guesses with the bonds half made, and refined the lowest, which it also tried at 24 other places. Another learned potential climbed from 32 copies of the lowest tops. DFT tried 3 of the lowest paths, and a lower one may exist. Moves between sites and conformers are taken to be faster than the step. One calculator jumped between all these structures, which is the likely cause of any warning on its trajectory's energy.", "known_errors": ["Against 15 barriers of small molecules on Ru, Rh, Ir and NiAl, derived from measurements (three are those of functionals that match molecular beams, one of them RPBE), the mean absolute error was 0.41 eV (46% of the mean size) in rev-vdW-DF2, 0.50 (55%) in r²SCAN+rVV10, 0.35 (39%) in optB88-vdW and 0.16 (18%) in RPBE. On average rev-vdW-DF2 put the 7 from the gas 0.56 eV (77%) too low, the 5 splittings on the surface 0.29 eV (31%) too low and the 3 recombinations 0.28 eV (22%) too high. In rev-vdW-DF2, 29 differences between them of over 0.2 eV (0.87 on average) were 58% off, and 86% had the right sign. So rev-vdW-DF2 missed our pass mark (0.2 eV and 25%, with differences under 50% off and 85% right in sign). RPBE met it. Trends between faces are barely tested. No measured case had a halogen, a precursor or a large ligand, or was on Mo or a silicide.", "A random 162 steps were searched again on PET-MAD alone, about three times as hard and from another seed. In rev-vdW-DF2 its top was over 0.1 eV lower (about 14% of a typical barrier) in 24, and that much higher in 11. Only 10 of the lower ones were converged saddles that lead to the products, and those were at most 0.5 eV lower.", "As a test of the program alone, VASP made r²SCAN+rVV10 single points on the same structures for 1099 steps of smaller fragments without spin. Its barriers differed from our DFT code's by a mean 0.004 eV (0.6% of their mean size), and by at most 0.03."], "outcome": "The top is a saddle that was converged on DFT's forces, with a negative curvature along its mode. DFT relaxations from its two sides gave the structures before and after it. Those could stop at 0.05 eV/Å, so either may be a shelf and no true minimum.", "top_above_the_reactants_eV": {"rev-vdW-DF2": 0.25, "r²SCAN+rVV10": 0.14, "optB88-vdW": 0.34, "RPBE": 0.4, "range": "0.26 eV, 92% of their mean size (0.20 eV without RPBE)"}, "reaction_energy_eV": {"rev-vdW-DF2": -0.56, "r²SCAN+rVV10": -0.71, "optB88-vdW": -0.49, "RPBE": -0.41, "range": "0.30 eV, 55% of their mean size (0.22 eV without RPBE)", "signs": "agree"}, "rates": {"about": "By transition-state theory, at kT/h over the highest in free energy of the top and the two sides, with no tunnelling, diffusion or count of equivalent paths. Where two fragments meet, a constant is per site, and is to be multiplied by both coverages. The adsorbate's atoms vibrate harmonically on a rigid slab, with imaginary modes and those under 50 cm⁻¹ raised to that, which understates the entropy of what is loosely bound.", "°C": [200, 300, 400], "forward": {"rev-vdW-DF2_zero_point_change_to_the_top_eV": -0.1, "rev-vdW-DF2_prefactor_over_the_top_at_300_°C_per_s": "1.6e+12", "log10_rate_constant_per_s": {"rev-vdW-DF2": [10.6, 10.9, 11.1], "r²SCAN+rVV10": [11.7, 11.8, 11.9], "optB88-vdW": [9.7, 10.1, 10.5], "RPBE": [9.0, 9.6, 10.0], "range": [2.7, 2.2, 1.9], "range_without_RPBE": [2.0, 1.7, 1.4]}}, "backward": {"rev-vdW-DF2_zero_point_change_to_the_top_eV": 0.0, "rev-vdW-DF2_prefactor_over_the_top_at_300_°C_per_s": "8.5e+12", "log10_rate_constant_per_s": {"rev-vdW-DF2": [4.2, 5.8, 6.9], "r²SCAN+rVV10": [3.8, 5.4, 6.5], "optB88-vdW": [4.1, 5.7, 6.8], "RPBE": [4.3, 5.8, 6.9], "range": [0.5, 0.4, 0.4], "range_without_RPBE": [0.4, 0.4, 0.4]}}}, "in_rev-vdW-DF2": {"apart": {"CH3CH*": "C to 2 Ir", "CH2CH*": "C to 2 Ir; C to 1 Ir", "H*": "H to 2 Ir"}, "along_the_path": {"before": {"eV_against_the_top_on_the_structures_mesh": -0.07, "parting_C3–H5_Å": 1.2, "bonded": "C to 2 Ir; C to 1 Ir; H to 1 Ir"}, "top": {"eV_against_the_top_on_the_structures_mesh": 0.0, "parting_C3–H5_Å": 1.49, "bonded": "C to 2 Ir; C to 1 Ir; H to 1 Ir"}, "after": {"eV_against_the_top_on_the_structures_mesh": -0.69, "parting_C3–H5_Å": 2.62, "bonded": "C to 2 Ir; C to 1 Ir; H to 2 Ir"}}, "at_the_top": {"bonds_to_the_slab_Å": {"C1–Ir(s)": [2.01, 2.16], "C3–Ir(s)": [2.28], "H5–Ir(s)": [1.68]}, "own_bonds_Å": {"C1–H2": 1.1, "C1–C3": 1.45, "C3–H4": 1.09, "C3–H6": 1.1}, "bader_charge_e": -0.12, "bader_charges_e": {"C1": -0.26, "H2": 0.07, "C3": -0.07, "H4": 0.07, "H5": 0.01, "H6": 0.06}, "work_function_eV": {"clean": 5.53, "with_it": 4.91}, "d_band_centre_of_the_bonded_atoms_when_clean_eV": -1.9, "largest_move_of_a_slab_atom_Å": 0.15, "wavenumbers_cm-1": "685i 95 221 306 365 460 558 807 909 1006 1088 1153 1211 1419 1887 2987 3005 3078", "structure_Å": "C1 0.00 0.00 1.47; H2 0.70 0.82 1.68; C3 -1.19 -0.09 2.29; H4 -1.60 -1.07 2.53; H5 -2.40 0.44 1.61; H6 -1.28 0.65 3.10; Ir(s) -1.62 0.47 0.13; Ir(s) 0.53 -1.34 0.06"}}, "run_times": ["a search for a fragment's poses with the learned potential PET-MAD (78 atoms): 177 s on 16 vCPUs (AMD EPYC).", "a search for a step's saddles with the learned potential PET-MAD (78 atoms): 854 s on 16 vCPUs (AMD EPYC).", "rev-vdW-DF2 search for a saddle and its ends in our DFT code, with the learned potential PET-MAD choosing the steps (78 atoms): 2,163 s on 16 vCPUs (Intel Xeon).", "rev-vdW-DF2 relaxation of a slab in our DFT code (72 atoms): 37 s on 16 vCPUs (AMD EPYC).", "rev-vdW-DF2 single point on a slab in our DFT code, with a search for lower electronic states, 3 runs (72 to 78 atoms): 23 to 321 s each on 16 vCPUs (AMD EPYC).", "r²SCAN+rVV10 single point on a slab in our DFT code, with a search for lower electronic states, 2 runs (72 to 78 atoms): 120 to 158 s each on 16 vCPUs (AMD EPYC).", "optB88-vdW single point on a slab in our DFT code, with a search for lower electronic states, 2 runs (72 to 78 atoms): 48 to 87 s each on 16 vCPUs (AMD EPYC, Intel Xeon).", "RPBE single point on a slab in our DFT code, with a search for lower electronic states, 2 runs (72 to 78 atoms): 37 to 44 s each on 16 vCPUs (AMD EPYC).", "searches for saddles and their ends with a learned potential, and not DFT (78 atoms): 20 s on one shared H100.", "rev-vdW-DF2 force constants of an adsorbate by finite differences in our DFT code (78 atoms): 767 s on 16 vCPUs (AMD EPYC)."]}